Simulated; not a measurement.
{"formula": "Ba2Mg2P3", "space_group": "C2/m", "property": "relaxed structure and formation energy", "method": {"name": "r²SCAN+rVV10", "program": "dft", "known_error": "On compounds with a large volume per atom in our tests, it missed measured formation enthalpies by 0.06 eV per atom and volumes by 1.7% on average. Its competing phases and elements may have used any of our builds. Put on one zero, their energies agreed within 0.13 meV per atom in nine of ten, but about one magnetic run in fifty ended in another state."}, "notes": ["A learned potential took the relaxation's first steps, and DFT finished it. No distortion of lower symmetry was looked for, except any that an order of spins or orbitals brings, so the crystal may be unstable against one.", "The hull is built from a list of measured and predicted phases of these elements, in the same method. Most of those were relaxed by a learned potential and then loosely by DFT, which in a few left the potential's cell as it was.", "A label such as Ba1 counts that element's sites, in the structure's order.", "The formation energy is relative to bcc Ba, hcp Mg and black P (measured enthalpies usually start from red P or else from white P, which lies higher).", "Our list of phases has no other structure of this formula, so none was compared."], "caution": "Some of these results are doubtful; see the notes after them.", "structure": {"cell": {"a": 16.859, "b": 4.404, "c": 12.361, "beta": 126.41}, "sites": [["Ba", "4i", 0.1146, 0, 0.4621], ["Ba", "4i", 0.2272, 0, 0.8285], ["Mg", "4i", 0.0859, 0, 0.1501], ["Mg", "4i", 0.4644, 0, 0.1821], ["P", "4i", 0.1073, 0, 0.9564], ["P", "4i", 0.3529, 0, 0.7095], ["P", "4i", 0.4385, 0, 0.3881]], "relaxed_in": "r²SCAN+rVV10", "before_relaxation": {"source": "a calculated one from the Alexandria database", "space_group": "C2/m", "cell": {"a": 16.967, "b": 4.44, "c": 12.506, "beta": 126.46}, "sites": [["Ba", "4i", 0.1134, 0, 0.4598], ["Ba", "4i", 0.227, 0, 0.8292], ["Mg", "4i", 0.0864, 0, 0.1501], ["Mg", "4i", 0.4648, 0, 0.1812], ["P", "4i", 0.1074, 0, 0.9569], ["P", "4i", 0.3523, 0, 0.7099], ["P", "4i", 0.4384, 0, 0.3886]]}}, "values": {"formation_energy_eV_per_atom": -1.154, "energy_above_hull_meV_per_atom": 11, "cohesive_energy_eV_per_atom": 3.83, "band_gap_eV": 0.56, "gap_is_direct": false, "least_direct_gap_eV": 0.61, "density_g_per_cm3": 3.74, "volume_Å3_per_atom": 26.38, "magnetic_order": "none", "dimensions_of_bonding": 3, "is_polar": false, "nearest_neighbours_Å": {"P–P": 2.27, "Mg–P": 2.53, "Ba–P": 3.22}, "neighbours": {"Ba1": "7 P (1 at 3.30, 4 at 3.32 and 2 at 3.36 Å)", "Ba2": "6 P (2 at 3.22, 2 at 3.30 and 2 at 3.31 Å) [BaP₆ octahedron, angles 83 to 96°]", "Mg1 and Mg2": "4 P at 2.53 to 2.83 Å [MgP₄ tetrahedron, uneven bonds, angles 102 to 115°]", "P1": "4 Mg (2 at 2.61, 1 at 2.62 and 1 at 2.69 Å) and 3 Ba (1 at 3.22 and 2 at 3.30 Å)", "P2": "3 Mg (1 at 2.53 and 2 at 2.61 Å) and 4 Ba (1 at 3.22, 1 at 3.30 and 2 at 3.32 Å)", "P3": "1 P at 2.27 Å, 1 Mg at 2.83 Å and 6 Ba (2 at 3.31, 2 at 3.32 and 2 at 3.36 Å)"}, "shortest_distances_of_other_pairs_Å": {"Mg–Mg": 3.07, "Ba–Mg": 3.58, "Ba–Ba": 3.73}, "lowest_mixture_of_other_formulas": [{"formula": "BaMg2P2", "space_group": "P-3m1", "share_of_atoms": 0.714, "formation_energy_eV_per_atom": -1.133, "structure_is_from": "the Materials Project"}, {"formula": "Ba5P4", "space_group": "Cmce", "share_of_atoms": 0.161, "formation_energy_eV_per_atom": -1.291, "structure_is_from": "the Materials Project"}, {"formula": "Ba3P4", "space_group": "Fdd2", "share_of_atoms": 0.125, "formation_energy_eV_per_atom": -1.186, "structure_is_from": "the Materials Project"}], "energy_above_that_mixture_meV_per_atom": 11}, "notes_on_the_results": {"notes": ["With a gap as narrow as this crystal's, r²SCAN+rVV10 can put the wrong valley lowest, as it does in Ge.", "Through its 7 P, Ba1 shares faces with 4 Ba, edges with 5 Ba and 3 Mg, and corners with 6 Ba and 7 Mg. Through its 6 P, Ba2 shares a face with 1 Ba, edges with 5 Ba and 5 Mg, and corners with 6 Ba (Ba–P–Ba 121 to 147°) and 7 Mg. Through its 4 P, Mg1 shares edges with 3 Ba and 3 Mg, and corners with 8 Ba and 4 Mg (Mg–P–Mg 110 to 115°). Through its 4 P, Mg2 shares edges with 5 Ba and 2 Mg, and corners with 6 Ba and 4 Mg (Mg–P–Mg 110 to 115°).", "The relaxed crystal is itself among the listed phases, one from Alexandria.", "No moments survive from a start with parallel spins.", "The band gap is indirect, from the zone-boundary point k = (1, 0, 0) to a point near k = (0.8, 0, −0.2). At their nearest, the two edges' k-points lie 0.20 Å⁻¹ apart. The least direct gap lies at a point near k = (0.8, 0, −0.07). Here k is in the reciprocal axes of the conventional cell.", "At its size, the gap in r²SCAN+rVV10 is typically 20 to 40% too narrow, by our tests, and can be under half the real one."]}, "run_times": {"relaxation_and_ground_state": ["The learned potential PET-MAD, first guess at the structure, which DFT may not use (14 atoms): 15 s on 4 vCPUs (AMD EPYC).", "r²SCAN+rVV10 single point (14 atoms, 30 k-points, spin-polarised): 17 s on 4 vCPUs (AMD EPYC).", "r²SCAN+rVV10 single point (14 atoms, 120 k-points): 6 s on 16 vCPUs (AMD EPYC).", "r²SCAN+rVV10 relaxation (14 atoms, 60 k-points, 6 steps): 9 s on 16 vCPUs (AMD EPYC).", "r²SCAN+rVV10 single point with band energies, 2 runs (14 atoms, 81 k-points): 8 s (bands at 34 k-points) and 15 s (bands at 139 k-points) on 16 vCPUs (AMD EPYC).", "Together these used 12 vCPU-minutes."]}}